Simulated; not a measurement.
{"formula": "La2AgIn", "space_group": "Fm-3m", "property": "optical response and colour of a metal", "method": {"name": "r²SCAN", "program": "dft", "known_error": "In our tests on 21 metals, its reflectance near 633 nm missed the measured one by 4 percentage points in the median, but by 19 to 28 in copper, TiN and AuAl₂, and in an earlier test by 38 in VN."}, "notes": ["The spectrum is that of independent particles, without local fields or spin–orbit coupling. The free electrons' damping isn't calculated, but taken as 0.1 eV. The transitions between bands are smeared by 0.1 eV, and their lifetimes, which would smooth peaks and dips, are left out.", "A reflectance is a flat surface's at normal incidence, and the colour is that of its mirror reflection in daylight. They and ε are means over polarisations. The film is free-standing and has that mean ε, and the sunlight is AM1.5G. The sphere is far smaller than the wavelength, and a value for a range is a mean over photon energy. The dip is the lowest clear local minimum from 390 to 750 nm, and its place is only rough.", "r²SCAN puts the filled d bands of Ag too high, so any transitions from them begin too low, in a true metal by some tenths of an eV. These are the figures of the magnetic order that is given, and can change much with that order. The plasma energy and colour can be far off if the moments are false. r²SCAN misplaces the f levels of La, so the transitions from or to them are unreliable.", "The lowest plasmon is taken as the first energy at which ε₁ rises through zero with an ε₂ under 2, or under 5 if that zero is sharp. The strongest peak of energy loss can lie far higher. Over 8 eV ε₁ often grazes zero, so the plasmon can be many eV wide, and another zero could have counted. Its energy hasn't been tested against measurement."], "caution": "The crystal's structure or ground state is in some doubt; see the notes after the results.", "structure": {"cell": {"a": 7.815}, "sites": [["La", "8c", 0.25, 0.25, 0.25], ["Ag", "4a", 0, 0, 0], ["In", "4b", 0.5, 0.5, 0.5]], "relaxed_in": "r²SCAN", "starting_structure": "a calculated one from the Materials Project"}, "values": {"unscreened_plasma_energy_of_free_electrons_eV": 2.7, "lowest_plasmon_eV": 10.71, "interband_onset_eV": null, "reflectance_percent": {"450 nm": 53, "550 nm": 56, "633 nm": 53, "650 nm": 53}, "permittivity_at_633_nm": {"ε1": -0.94, "ε2": 18}, "dip_in_reflectance": {"wavelength_nm": 630, "reflectance_percent": 53}, "interband_ε2": {"0.5 eV": 32, "0.75 eV": 61, "1 eV": 37, "1.25 eV": 27, "1.5 eV": 23, "2 eV": 18, "3 eV": 9.1, "5 eV": 5.0}, "plasmonic_quality_−ε1/ε2_at_633_nm": 0.05, "colour_CIELAB": {"L*": 80, "a*": -6, "b*": 2, "C*": 6}, "sunlight_absorbed_by_an_opaque_piece_percent": 42, "daylight_through_a_10_nm_film_percent": 25, "absorption_of_a_small_sphere_in_water_um2_per_um3": {"400 to 700 nm": 21, "700 to 1350 nm": 5.7}, "mean_interband_ε2_from_800_to_2500_nm": 38}, "ground_state": {"method": "r²SCAN", "program": "dft", "energy_above_hull_meV_per_atom": 18, "magnetic_order": "ferromagnetic", "kind_of_order_is_decided_in_this_method": false}, "notes_on_the_results": {"notes": ["The mean ε₁ first rises through zero at 0.38 eV, but with an ε₂ of 44 that is too damped to count as a plasmon. The lowest zero that is sharp, or has little loss, is the plasmon at 10.71 eV.", "Up to 8 eV, the mean ε₂ of the transitions between bands has local peaks of 61 at 0.8 eV, 8.6 at 4.7 eV and 7.0 at 5.7 eV. It is already over 1 at 0.3 eV, the lowest energy that is looked at, so no onset is given. A clear window, in which it stays under 1 just above the plasmon, is looked for only where the plasmon lies under 5 eV.", "Between 0.5 and 5 eV, a small sphere of it in water absorbs with its most prominent peak at 3.80 eV, where its cross-section for each volume is 63 μm² per μm³ and ε is −1.5 + 5.8i. By 5 eV that cross-section has risen further, to 97. The sphere's plasmon needs ε₁ near −3.5 and a small ε₂.", "The remaining notes are on the crystal's structure and ground state.", "The magnetic order is undecided, since the lowest states are too close to rank with confidence. DFT often gives a metal weak moments that the real one lacks, so this one's may not be real."]}, "run_times": {"this_property": ["r²SCAN single point with independent-particle optics (4 atoms, 12×12×12 k-mesh, 86 bands, k·p interpolation between the k-points, spin-polarised): 86 s on 4 vCPUs (AMD EPYC)."]}}